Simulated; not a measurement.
{"material": "amorphous ZrO₂", "defect": "Sr in place of Zr", "method": "These results are calculated by density functional theory, in the hybrid HSE06 unless a key names another functional. The film is modelled by 6 periodic cells, with no surface, which were chosen from 12 for a low energy and a wide gap. First the learned potential PET-MAD-S 1.6 quenched them from the melt at about 70 K/ps, with springs to keep hot anions from pairing. r²SCAN then aged each by keeping whichever of over 100 local disturbances lowered it, and r²SCAN+rVV10 relaxed it to zero stress. Plain r²SCAN then relaxed its atoms once more. Each site is a random Zr atom of a cell. The film only relaxes about the defect, and isn't melted or annealed with it, so an impurity that was there during growth may be bonded otherwise. Our plane-wave PAW DFT code relaxed each charge at fixed volume and spin, first in r²SCAN (500 eV) from distorted starts and from the neighbouring charges' structures, and then in HSE06 (450 eV) from the best of those, at Γ. Spin–orbit coupling and zero-point motion are left out. Charged cells have Kumagai and Oba's correction, and vertical levels that of Gake et al., both in our own code, with the film's dielectric constants from perturbation theory in r²SCAN, at Γ in one to three of its cells.", "known_error": "In our tests, mostly on vacancies, H and main-group guests in oxides and nitrides, a site's thermodynamic level in HSE06 moved by 0.05 eV in VASP at the same structures (root mean square), by 0.2 in a cell four times as large, and by 0.2 with 60% more starts, which moved a mean of six sites by 0.1. Most hardly moved, and a few by 1 eV or more. Those starts moved HSE06's vertical levels by 0.4 eV, and formation energies in both HSE06 and r²SCAN by 0.2, apart from two sites in Si₃N₄. Where we compared them, HSE06's gaps of such cells lay from about 1.5 eV under measured ones (SiO₂ and AlN) to about 1 over (Nb₂O₅), so whether a level near an edge is in a real film's gap isn't settled.", "check_against_measurements": "In HSE06, eleven vertical levels in amorphous oxides were 0.9 eV from measured absorption, photoemission and detrapping energies (root mean square), which misses our bar of 0.6, though an absorption also has the attraction that these leave out. The error in a change was 1.2 eV, against 2.1 for predicting none. HSE06's thermodynamic levels in two silicate glasses failed against redox potentials in melts: under 80% of pairs were in order, and changes were worse than predicting none. A melt compensates each charge and these cells don't, and the errors follow the defect's charge, by about 1 eV for each unit.", "definitions": "A level is the Fermi level at which two relaxed charges are equal in energy, whatever barrier lies between them. A vertical level keeps the atoms of its first charge, and has no attraction between electron and hole. Each method's edges are its own highest filled and lowest empty levels of the same cell with nothing added. They can be tail states, and they and the film's own traps can lie on the miscoordinated atoms that a fast quench leaves. U is the level at which a charge gains an electron less that at which it loses one. It is given only at sites where every carrier is on or beside the defect, and the spin on the Sr changes in both steps with no bond between anions made or broken, so its mean needn't be the difference of the mean levels. A carrier counts as spread if under about half of it lies in a sphere of 15 atoms' volume. So small a cell can't hold a shallow, hydrogen-like state. A state with no unpaired electron is spin-restricted. Each method has its own state of each charge, which is the lowest that it found, except that one with a spread carrier has to be 0.7 eV lower to count, and one with a carrier trapped elsewhere 0.5 eV. Charges that weren't tried can be lower, as the film itself can trap further carriers. A bond is any contact within 0.45 Å of the covalent radii's sum that no third atom bridges at over 80°. Formation energies have the Fermi level at the method's own valence edge, and exchange atoms with fcc Sr and ω-Zr. They leave out what the glass itself gained, where undoing the defect shows a gain. If the Sr held all the change, its formal valence would be the charge plus 4. An atom's spin or share is that in its Voronoi cell.", "charges_tried": ["0", "−1", "−2"], "site": "6 of 6", "place_angstrom": [4.16, 8.17, 3.35], "bonds_of_the_Zr_that_was_there_in_r2scan": "O at 1.98, O at 2.10, O at 2.12, O at 2.13, O at 2.21, O at 2.22 Å", "the_host_cells_atoms_by_number_of_bonds_in_r2scan": {"O": {"2": 3, "3": 46, "4": 23}, "Zr": {"5": 1, "6": 15, "7": 19, "8": 1}}, "structure_before_relaxing_made_from_the_r2scan_host": {"lattice_angstrom": [[10.994, 0.081, 0.074], [0.081, 10.905, 0.126], [0.074, 0.126, 11.398]], "positions_angstrom": {"O1": [4.86, 6.27, 2.72], "O2": [1.33, 9.78, 9.16], "O3": [1.56, 4.63, 2.19], "O4": [8.63, 9.08, 5.44], "O5": [1.15, 8.59, 0.86], "O6": [3.17, 3.55, 7.18], "O7": [1.29, 1.63, 1.76], "O8": [3.25, 0.79, 4.55], "O9": [8.78, 1.88, 11.35], "O10": [1.94, 6.89, 8.3], "O11": [4.23, 0.2, 7.14], "O12": [4.74, 4.0, 4.58], "O13": [1.36, 8.25, 5.72], "O14": [10.68, 7.02, 3.38], "O15": [9.12, 9.49, 0.29], "O16": [6.85, 5.17, 5.95], "O17": [9.93, 2.84, 2.06], "O18": [4.96, 5.86, 8.53], "O19": [7.55, 9.6, 9.31], "O20": [2.74, 5.62, 5.71], "O21": [7.05, 10.8, 6.62], "O22": [7.15, 7.21, 10.56], "O23": [6.08, 8.7, 4.34], "O24": [2.41, 1.27, 8.63], "O25": [8.53, 10.79, 3.04], "O26": [8.61, 3.41, 7.22], "O27": [5.68, 0.13, 3.44], "O28": [7.58, 5.42, 1.07], "O29": [0.25, 1.06, 4.26], "O30": [7.29, 3.99, 10.38], "O31": [9.87, 10.48, 9.27], "O32": [3.7, 9.11, 5.3], "O33": [3.99, 8.4, 8.26], "O34": [10.1, 6.32, 1.08], "O35": [4.88, 6.81, 5.82], "O36": [9.74, 4.17, 11.08], "O37": [2.22, 6.03, 0.09], "O38": [5.79, 3.35, 7.77], "O39": [5.4, 1.76, 5.48], "O40": [8.26, 4.4, 3.23], "O41": [3.13, 10.69, 11.05], "O42": [10.56, 3.95, 4.82], "O43": [4.65, 7.76, 10.76], "O44": [3.84, 3.52, 2.21], "O45": [0.65, 4.57, 8.17], "O46": [1.56, 3.14, 10.99], "O47": [7.77, 1.54, 8.84], "O48": [0.28, 0.12, 0.01], "O49": [0.97, 2.34, 6.91], "O50": [8.19, 2.13, 5.07], "O51": [9.76, 0.25, 6.69], "O52": [10.43, 7.45, 10.1], "O53": [6.68, 10.76, 0.66], "O54": [9.17, 5.47, 8.89], "O55": [4.88, 5.27, 11.4], "O56": [10.93, 6.08, 6.26], "O57": [7.51, 7.74, 2.2], "O58": [3.2, 4.48, 9.71], "O59": [2.13, 3.36, 4.54], "O60": [9.99, 8.19, 7.39], "O61": [2.49, 6.91, 3.2], "O62": [8.65, 6.5, 4.8], "O63": [4.62, 2.54, 10.69], "O64": [10.85, 9.64, 4.29], "O65": [10.77, 2.22, 9.39], "O66": [2.59, 9.57, 2.97], "O67": [6.43, 2.47, 2.07], "O68": [5.2, 10.3, 9.78], "O69": [3.85, 0.82, 1.68], "O70": [1.78, 10.8, 6.7], "O71": [5.13, 8.7, 1.71], "O72": [6.96, 8.06, 7.41], "Zr73": [1.81, 3.17, 8.94], "Zr74": [4.86, 4.76, 6.45], "Zr75": [8.81, 6.31, 2.68], "Zr76": [0.59, 2.77, 3.28], "Zr77": [10.78, 2.15, 0.3], "Zr78": [8.27, 11.0, 10.63], "Zr79": [2.06, 10.68, 1.35], "Zr80": [8.59, 9.63, 7.56], "Zr81": [4.85, 0.69, 11.36], "Zr82": [5.99, 8.37, 9.26], "Zr83": [1.09, 4.3, 6.12], "Zr84": [8.92, 3.3, 9.26], "Zr85": [1.01, 6.73, 1.73], "Zr86": [5.31, 10.55, 5.5], "Zr87": [2.97, 1.64, 6.38], "Zr88": [1.74, 10.13, 4.79], "Zr89": [10.83, 6.56, 8.28], "Zr90": [9.38, 0.24, 4.6], "Zr91": [8.58, 4.17, 5.24], "Zr92": [4.9, 2.08, 3.3], "Zr93": [6.91, 7.29, 5.61], "Zr94": [7.09, 1.93, 6.89], "Zr95": [8.93, 6.11, 10.81], "Zr96": [6.99, 9.75, 2.47], "Zr97": [0.28, 0.51, 7.99], "Zr98": [10.95, 9.33, 10.79], "Zr99": [10.35, 7.87, 5.25], "Zr100": [8.01, 3.36, 1.32], "Zr101": [3.33, 10.3, 8.94], "Zr102": [2.94, 4.11, 0.49], "Zr103": [3.01, 7.53, 6.56], "Zr104": [3.26, 4.99, 3.58], "Zr105": [5.44, 4.09, 9.67], "Zr106": [3.37, 6.56, 9.74], "Zr107": [5.81, 6.78, 0.9], "Sr108": [4.16, 8.17, 3.35]}}, "gap_in_hse06_ev": 5.24, "gap_in_r2scan_ev": 4.07, "levels": [{"charges": "0/−1", "above_valence_edge_in_hse06_ev": 2.23, "below_conduction_edge_in_hse06_ev": 3.01, "above_valence_edge_in_r2scan_ev": 1.21, "notes_on_hse06": ["Here the spin changes on the atoms beside the Sr, and hardly on the Sr itself."]}, {"charges": "−1/−2", "above_valence_edge_in_hse06_ev": 1.18, "below_conduction_edge_in_hse06_ev": 4.06, "above_valence_edge_in_r2scan_ev": 0.48, "notes_on_hse06": ["Here the spin changes on the atoms beside the Sr, and hardly on the Sr itself."]}, {"charges": "0/−2", "above_valence_edge_in_hse06_ev": 1.7, "below_conduction_edge_in_hse06_ev": 3.54, "above_valence_edge_in_r2scan_ev": 0.85}], "vertical_levels": [{"from_charge": "−1", "to_charge": "−2", "above_valence_edge_in_hse06_ev": 3.14, "below_conduction_edge_in_hse06_ev": 2.1}], "states_in_hse06": [{"charge": "0", "unpaired_electrons": 0, "carriers": "on or beside the defect", "lowest_of_the_charges_tried_at_fermi_levels": "below 1.70 eV", "formation_energy_in_r2scan_ev": 5.8, "bonds_of_the_added_Sr": "O at 2.39, O at 2.40, O at 2.44, O at 2.46, O at 2.48, O at 2.50, O at 2.77 Å", "new_bonds_between_anions": ["O27–O69 at 1.45 Å"], "other_minima": [{"uncorrected_energy_over_this_in_hse06_ev": 1.09, "unpaired_electrons": 2}], "unpaired_electrons_tried_in_either_method": [0, 2], "starts": {"HSE06": 3, "r²SCAN": 20}, "largest_force_ev_per_angstrom": 0.018, "relaxed_positions_of_atoms_that_moved_over_0.15_angstrom": {"O1": [4.79, 6.1, 2.45], "O2": [1.26, 9.81, 9.3], "O5": [0.97, 8.58, 0.82], "O15": [8.87, 9.49, 0.37], "O18": [4.91, 5.72, 8.46], "O19": [7.44, 9.76, 9.31], "O23": [6.12, 8.95, 4.71], "O25": [8.31, 10.77, 3.18], "O27": [5.32, 0.03, 3.01], "O30": [7.29, 4.12, 10.21], "O32": [3.6, 9.22, 5.46], "O39": [5.62, 1.7, 5.32], "O41": [3.04, 10.76, 11.25], "O48": [-0.07, 0.11, 0.05], "O53": [6.76, 11.05, 0.48], "O55": [4.86, 5.19, 11.27], "O57": [7.56, 7.67, 2.45], "O66": [2.32, 9.79, 2.98], "O67": [6.52, 2.56, 2.19], "O68": [5.06, 10.3, 9.86], "O69": [4.37, 0.63, 2.1], "O71": [5.63, 8.74, 1.25], "Zr78": [8.3, 11.23, 10.49], "Zr79": [1.67, 10.55, 1.32], "Zr92": [5.02, 2.25, 3.39], "Zr96": [7.42, 9.61, 1.86], "Zr98": [10.79, 9.29, 10.77], "Sr108": [4.26, 8.41, 3.19]}}, {"charge": "−1", "unpaired_electrons": 1, "carriers": "on or beside the defect", "formation_energy_in_r2scan_ev": 7.01, "correction_included_in_hse06_ev": 0.14, "bonds_of_the_added_Sr": "O at 2.37, O at 2.42, O at 2.42, O at 2.46, O at 2.50, O at 2.51, O at 2.79 Å", "atoms_with_most_spin": [{"atom": "O27", "spin": 0.76, "from_the_added_atom_angstrom": 2.8, "bonds": "Zr at 2.20, Zr at 2.33, Zr at 2.62, Sr at 2.79 Å"}, {"atom": "O69", "spin": 0.18, "from_the_added_atom_angstrom": 3.5, "bonds": "Zr at 2.00, Zr at 2.27, Zr at 2.28 Å"}], "other_minima": [{"uncorrected_energy_over_this_in_hse06_ev": 0.14, "unpaired_electrons": 1}], "unpaired_electrons_tried_in_either_method": [1], "starts": {"HSE06": 4, "r²SCAN": 13}, "largest_force_ev_per_angstrom": 0.035, "relaxed_positions_of_atoms_that_moved_over_0.15_angstrom": {"O1": [4.86, 6.04, 2.46], "O15": [8.96, 9.56, 0.41], "O18": [4.9, 5.71, 8.42], "O23": [6.14, 8.89, 4.77], "O25": [8.35, 10.84, 3.18], "O27": [5.53, -0.05, 3.12], "O30": [7.25, 4.05, 10.23], "O32": [3.62, 9.21, 5.43], "O38": [5.76, 3.24, 7.62], "O39": [5.72, 1.64, 5.19], "O50": [8.35, 2.13, 5.11], "O53": [6.74, 10.97, 0.45], "O55": [4.84, 5.16, 11.24], "O57": [7.84, 7.8, 2.67], "O62": [8.75, 6.43, 4.92], "O63": [4.63, 2.41, 10.6], "O66": [2.33, 9.72, 2.95], "O71": [5.79, 8.57, 1.31], "O72": [7.05, 7.98, 7.52], "Zr75": [8.95, 6.25, 2.76], "Zr78": [8.29, 11.2, 10.48], "Zr96": [7.48, 9.62, 1.9], "Zr105": [5.4, 3.97, 9.54], "Zr107": [5.81, 6.6, 0.78], "Sr108": [4.34, 8.38, 3.18]}}, {"charge": "−2", "unpaired_electrons": 0, "lowest_of_the_charges_tried_at_fermi_levels": "above 1.70 eV", "formation_energy_in_r2scan_ev": 7.5, "correction_included_in_hse06_ev": 0.37, "bonds_of_the_added_Sr": "O at 2.33, O at 2.34, O at 2.38, O at 2.44, O at 2.45, O at 2.51, O at 3.04 Å", "other_minima": [{"uncorrected_energy_over_this_in_hse06_ev": 0.19, "unpaired_electrons": 0}], "unpaired_electrons_tried_in_either_method": [0], "starts": {"HSE06": 2, "r²SCAN": 10}, "largest_force_ev_per_angstrom": 0.039, "relaxed_positions_of_atoms_that_moved_over_0.15_angstrom": {"O1": [4.76, 6.05, 2.46], "O4": [8.63, 8.97, 5.54], "O23": [6.22, 8.84, 4.49], "O32": [3.68, 9.24, 5.48], "O57": [7.55, 7.68, 2.44], "O61": [2.31, 6.74, 3.18], "O63": [4.76, 2.36, 10.58], "O64": [10.81, 9.68, 4.46], "O66": [2.28, 9.75, 2.97], "O71": [5.46, 8.67, 1.44]}}]}